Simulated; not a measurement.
{"formula": "Ru2Si3", "space_group": "Pbcn", "property": "relaxed structure and ground state", "method": {"name": "r²SCAN+D4", "program": "dft", "in_general": "The crystal is relaxed with density functional theory in a plane-wave PAW code, using r²SCAN+D4, with spin. That is r²SCAN, a meta-GGA functional, with the D4 correction for dispersion forces. DFT starts from a learned potential's guess (PET-MAD or PET-OMat) where that lies near the starting structure, and from the starting structure too where the guess goes far. A few collinear magnetic orders are tried wherever a moment survives, and the relaxation keeps the starting symmetry unless such an order lowers it. All this is at 0 K, for perfectly ordered crystals, without zero-point energy, spin–orbit coupling or a Hubbard U. D4 adds an attraction between pairs of atoms, whose strength goes by their elements, their numbers of neighbours and their estimated charges, and a term for triples. For many elements the pairs' strength can change abruptly with the number of neighbours, which put steps of up to 40 meV per atom in the energies of their measured crystals as we scaled the cells. Such steps turned up with Be, Na, Mg, K, Ca, Cr, Mn, Fe, Co, Ni, Rb, Sr, Tc, Ru, Pd, In, Sn, Cs, Ba, Eu, Re, Os, Tl and Pb, though seldom with some of them. Smaller ones, of up to about 7 meV per atom, also turned up with some of the other elements, most often Mo and W."}, "notes": ["The dispersion term of r²SCAN+D4 can change abruptly with an atom's number of neighbours. As we scaled measured crystals' cells, this put steps of up to 19 meV per atom in the energies of some with Ru. We didn't check this crystal or its elements' references for such a step. One could make its cell and energy wrong."], "values": {"volume_Å3_per_atom": 13.61, "density_g_per_cm3": 6.99, "formation_energy_eV_per_atom": -0.654, "band_gap_eV": 0.66, "least_direct_gap_eV": 0.66, "magnetic_order": "none"}, "structure": {"cell": {"a": 11.05, "b": 8.926, "c": 5.521}, "sites": [["Ru", "4c", 0, 0.0401, 0.25], ["Ru", "4c", 0, 0.5761, 0.25], ["Ru", "8d", 0.2457, 0.1876, 0.2369], ["Si", "8d", 0.0738, 0.2062, 0.9427], ["Si", "8d", 0.1326, 0.3968, 0.3958], ["Si", "8d", 0.1794, 0.063, 0.5868]], "relaxed_in": "r²SCAN+D4", "starting_structure": "a calculated one from the Materials Project", "before_relaxation": {"space_group": "Pbcn", "cell": {"a": 11.091, "b": 8.951, "c": 5.543}, "sites": [["Ru", "4c", 0, 0.0399, 0.25], ["Ru", "4c", 0, 0.5762, 0.25], ["Ru", "8d", 0.2456, 0.1878, 0.2369], ["Si", "8d", 0.0741, 0.2056, 0.9418], ["Si", "8d", 0.1321, 0.3962, 0.3963], ["Si", "8d", 0.1797, 0.0628, 0.5868]]}}, "notes_on_the_results": {"notes": ["Relaxed Ru₂Si₃: space group Pbcn, 40 atoms in the primitive cell, 13.61 Å³ per atom, 6.99 g/cm³", "Neighbours: Ru1 has 8 Si at 2.36 to 2.73 Å and 4 Ru (2 at 2.85 and 2 at 3.02 Å). Ru2 has 6 Si (2 at 2.31, 2 at 2.36 and 2 at 2.46 Å) and 4 Ru (2 at 2.98 and 2 at 3.08 Å). Ru3 has 7 Si at 2.35 to 2.51 Å and 4 Ru (3 at 2.98 and 1 at 3.02 Å). Si1 has 5 Ru at 2.36 to 2.57 Å and 3 Si (1 at 2.62, 1 at 2.68 and 1 at 2.79 Å). Si2 has 4 Ru at 2.31 to 2.46 Å and 2 Si at 2.71 and 2.76 Å. Si3 has 5 Ru at 2.35 to 2.73 Å and 4 Si at 2.62 to 2.79 Å.", "Formation energy: −0.654 eV per atom, from hcp Ru (space group P6_3/mmc) and Si (space group Fd-3m).", "Magnetism: no moments survive from a start with parallel spins.", "Band gap (r²SCAN+D4): 0.66 eV, direct, at Γ."]}, "run_times": {"this_calculation": ["The learned potential PET-MAD, first guess at the structure, which DFT may not use (40 atoms): 13 s on 4 vCPUs (AMD EPYC).", "r²SCAN+D4 single point (40 atoms, 16 k-points, spin-polarised): 3.1 min on 4 vCPUs (Intel Xeon).", "r²SCAN+D4 single point, 2 runs (40 atoms): 16 s (96 k-points) and 18 s (90 k-points) on 16 vCPUs (AMD EPYC).", "r²SCAN+D4 relaxation (40 atoms, 32 k-points, 6 steps): 16 s on 16 vCPUs (AMD EPYC).", "r²SCAN+D4 single point with band energies, 2 runs (40 atoms, 54 k-points): 13 s (bands at 4 k-points) and 31 s (bands at 69 k-points) on 16 vCPUs (Intel Xeon).", "Together these used 38 vCPU-minutes."]}}